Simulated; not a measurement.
{"formula": "ZrO2", "space_group": "Pca2_1", "property": "point defect", "of": {"defect": "Ba on Zr's site"}, "method": {"name": "r²SCAN supercell at one k-point, searched from several starting structures in PBEsol, relaxed in VASP, given its energies by single points in our DFT code, corrected for its size, and set against HSE06's band edges, with VASP's changes of energy in a larger supercell of 192 atoms", "program": "VASP 6.6.1 for the supercells' structures, with our DFT code for their energies, our DFT code for the band edges and the permittivity, and pydefect 0.10.1 for the correction", "known_error": "This sort of defect wasn't checked systematically, but donors' levels deeper than 0.1 eV were 0.4 eV from measured ones on average, and anion vacancies' 0.6 eV; formation energies were 0.5 eV off for Schottky and Frenkel pairs, nearly all in halides, and a like calculation of neutral oxygen vacancies was 0.8 eV off; those tests had no larger supercell. All those tests but the oxygen vacancies' had VASP's energies for the supercells, and not our DFT code's. The cells weren't relaxed again in our DFT code, which would usually change the energies only slightly."}, "notes": ["Charges from +4 to −2 were calculated, in a supercell of 96 atoms whose images lie 10.6 Å apart. There, at one mean-value k-point, away from Γ, VASP relaxed 78 defect structures with PBEsol, and then, with r²SCAN, the best at each charge that the defect held. A relaxation stops, often at its first step in the second functional, once it is predicted to gain under 4 meV more in the first or 8 meV in the second, and that gain is counted. One that runs out of steps may have up to 50 meV left. The size correction (after Kumagai and Oba) uses a static permittivity of 22 to 28 by axis.", "The remaining notes are on the crystal's structure and ground state.", "The gap in r²SCAN is typically 20 to 30% too narrow, by our tests."], "caution": "Some of these results are doubtful; see the notes after them.", "structure": {"cell": {"a": 5.287, "b": 5.073, "c": 5.098}, "sites": [["Zr", "4a", 0.0306, 0.2336, 0], ["O", "4a", 0.1342, 0.4323, 0.3582], ["O", "4a", 0.2294, 0.9637, 0.7512]], "relaxed_in": "r²SCAN", "starting_structure": "a calculated one from the Materials Project"}, "values": {"host_band_gap_eV": 5.5, "stable_charges": null, "transition_levels": [{"charges": "0/-2", "above_valence_band_eV": 1.51, "below_conduction_band_eV": 3.99}], "formation_energy_with_fermi_level_at_valence_band_top_eV": {"0": 5.0, "-2": 8.02}, "formation_energy_with_fermi_level_in_mid_gap_eV": 2.53, "growth_for_these_energies": {"favours_the_defect": "most", "chemical_potentials_from_elements_at_0_K_eV": {"Ba": -5.7, "Zr": -8.98}, "in_equilibrium_with": ["O₂ gas at 1000 K and 1 bar", "solid BaZrO₃ from the Materials Project"]}}, "ground_state": {"method": "r²SCAN", "program": "our DFT code", "energy_above_hull_meV_per_atom": 17, "magnetic_order": "none"}, "notes_on_the_results": {"notes": ["Aligned by the mean electrostatic potential, HSE06's valence-band top lies 0.73 eV below r²SCAN's, and its conduction-band bottom 0.38 eV above r²SCAN's, whose gap is 4.39 eV with the supercell's settings. Unless it is said below, a deep level stays put while those edges move, so its depth changes by that edge's shift.", "The formation energies and levels are from single points in our DFT code with r²SCAN, at the same k-point, on the structures that VASP relaxed: the perfect cell's and the defect's at charges of +4, +3, +2, +1, 0, −1 and −2, and also as the trapped hole distorts it. The elements' energies are our DFT code's too, as the chemical potentials are. The structures, the spins, the orbitals that decide which states count, the changes in the larger supercell and the relaxation that follows a capture are VASP's. So are r²SCAN's own gap and band edges above.", "With r²SCAN, VASP also relaxed the states that are stable or nearly so in a larger supercell, of 192 atoms whose images lie 14.4 Å apart, and corrected them likewise. That changed their energies by +0.12 eV at +4, +0.07 eV at +3, +0.10 eV at +2, −0.05 eV at +1, −0.04 eV at 0, −0.07 eV at −1, −0.05 eV at −1 with the hole trapped and −0.14 eV at −2. The results include those changes, while the structures, the relaxation that follows a capture and any other state's energy are the first cell's. Counting from the valence-band top, the first cell alone gave (+4/+1) at 0.88 eV; (+1/0) at 0.95 eV; (0/−2) at 1.56 eV. Not all of that is settled. A still larger cell might move the formation energy by up to as much again, either way.", "The level (0/−2) takes more than one electron at once, but there the charge −1 lies 0.04 eV higher with its hole self-trapped (and its self-interaction taken out), so near that a negative U isn't shown.", "At a charge of −2, it has 7 O at 2.34 to 2.58 Å, where Zr had 7 O at 2.04 to 2.27 Å. At a charge of 0, it has 8 O at 2.48 to 2.87 Å, where Zr had 7 O at 2.04 to 2.27 Å, and lies 0.5 Å off the site, and one O atom has moved 1.1 Å away from the defect's site, and two O have formed a bond of 1.48 Å. At a charge of +1, with one unpaired electron and 83% of the atoms' spin on two O, it has 8 O at 2.49 to 2.91 Å, where Zr had 7 O at 2.04 to 2.27 Å, and lies 0.4 Å off the site, and one O atom has moved 1.1 Å away from the defect's site, and two O have formed a bond of 1.48 Å. At a charge of +4, it has 8 O at 2.50 to 2.83 Å, where Zr had 7 O at 2.04 to 2.27 Å, and lies 0.5 Å off the site, and one O atom has moved 1.8 Å off its site, and two O have formed a bond of 1.49 Å.", "At a charge of +2 it or the atoms near it can rearrange, but the best such structure that was found misses being stable by 0.62 eV where it comes nearest: it has 8 O at 2.51 to 2.78 Å, where Zr had 7 O at 2.04 to 2.27 Å, and lies 0.7 Å off the site, and one O atom has moved 1.2 Å away from the defect's site, and two O have formed a bond of 1.48 Å.", "The following capture's numbers are only for information, and aren't settled, since one of its two states is never stable. At a charge of −1 the defect can capture an electron from the conduction-band bottom, which frees 4.02 eV. The atoms then move, by 2.6 amu^½ Å in mass-weighted distance, and give 1.23 eV to phonons, so the emission peaks at 2.79 eV. Of that relaxation, 0.26 eV is the correction for the cell's size, mostly for the ions' polarisation beyond it. The motion and its forces are only those within the cell. By the forces that set off that motion, the phonons' mean energy is 69 meV, and so the Huang–Rhys factor is 18. That makes the band 0.69 eV wide at half its height in the cold, and 0.74 eV at 300 K. The two states' parabolas cross 1.6 eV up, which is the classical barrier to capture without light. Any error in HSE06's gap passes into these energies. This capture is at the level (−1/−2), 1.47 eV above the valence-band top and 4.02 eV below the conduction-band bottom. That isn't among the levels above, since the state at a charge of −1 misses being stable by 0.04 eV where it comes nearest. In that state the hole traps itself. It is shared by two O, which close from 2.35 to 2.07 Å and hold 49% and 27% of its orbital.", "At a charge of +1, but for the move of the valence-band top to HSE06's, holes are bound hardly more deeply than in the perfect crystal, if at all, and may lie on the host. So that charge isn't counted. The closed shell at a charge of +2 came out unstable beside a stable open one, from whose structure it wasn't started. So a lower form or spin of it may have been missed, and its energy and levels aren't settled. Whether a charge more positive than 0 is stable isn't known, since that turns on an energy that this method can't give.", "These numbers aren't settled, and are only for information. The charges that came out stable are +4, +1, 0 and −2. With the Fermi level at the valence-band top, the formation energy came out at 1.55 eV at a charge of +4, 3.12 eV at +3, 3.83 eV at +2 and 4.03 eV at +1. Counted from the valence-band top, the runs put the level (+4/+1) at 0.83 eV and the level (+1/0) at 0.97 eV.", "With the Fermi level at the valence-band top, the formation energy is 6.55 eV at a charge of −1. By these runs that charge is never stable.", "O₂ is taken as no richer than at 1000 K and 1 bar, and all else is at 0 K. With the Fermi level less than 1.48 eV below the conduction-band bottom its energy is below zero, so it would form until it had pushed the Fermi level back. The supercell's shape and volume were held, and the strain around this Ba reaches its images, so the formation energies may be too high or too low.", "This Ba has no valence electron left to give once the defect's charge is −2, so at 0 and +4 the further holes are on the host's atoms. Only the nearest neighbours are listed, so longer bonds may be left out. HSE06 often makes so wide a gap too narrow, by a few tenths of an eV or, in the widest, by over 2 eV, so levels may lie further from one edge or both than is given, and one just inside the true gap may be missed. The edges' error also passes into the formation energies of charged states, and of those with a shallow or localised carrier.", "This defect has no settled list of stable charges in r²SCAN, HSE06 or DD-RSH-CAM, so the functionals aren't compared on those, or on whether it has donor or acceptor levels. The one level that can be compared is (0/−2): r²SCAN, HSE06 and DD-RSH-CAM put it 27%, 29% and 35% of the way up their gaps, and differ by 8% of the gap. Levels that aren't settled in HSE06 or DD-RSH-CAM are left out of this comparison, and the functionals may differ more on those. These results aren't independent: each hybrid starts from r²SCAN's structures and spins and tries no other charge, and r²SCAN takes HSE06's band edges. The programs differ too, since r²SCAN's energies are our DFT code's and a hybrid's are VASP's, which can account for part of any disagreement. In r²SCAN, the two programs put this defect's levels up to 0.04 eV apart, or 0.7% of the gap.", "The remaining notes are on the crystal's structure and ground state.", "The crystal lies 17 meV per atom above another structure of this formula, a measured one (COD 2300296) in space group P2_1/c."]}, "run_times": {"this_property": ["Our DFT code, r²SCAN single point, 10 runs: from 4 s (12 atoms, 72 k-points) to 2.3 min (96 atoms, 1 k-point, spin-polarised, charged cell) on 4 vCPUs, summing to 13 min.", "Our DFT code, HSE06 single point with band energies (12 atoms, 36 k-points, bands at 8 k-points): 55 s on 16 vCPUs (Intel Xeon).", "Our DFT code, r²SCAN single point with band energies, 2 runs (12 atoms, 128 k-points): 6 s (bands at 4 k-points) and 25 s (bands at 18 k-points) on 4 vCPUs.", "Our DFT code, r²SCAN DFPT Γ-point phonons, permittivity and Born charges with their ground state (12 atoms, 72 k-points, further k-points of its own for the field's response): 13 s on 16 vCPUs (AMD EPYC).", "pydefect, finite-size charge corrections, 79 runs: 2 to 7 s each on 4 vCPUs, summing to 3.2 min.", "Its runs, timed or not, include those on the perfect crystal, and any on an element, but not those behind its hull of competing phases."]}}